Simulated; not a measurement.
{"formula": "Sr2BiAlO6", "space_group": "I4/m", "property": "band gap", "method": {"name": "HSE06, without phonons or spin–orbit coupling, but for the values that name the coupling", "program": "dft", "known_error": "In our tests on 150 semiconductors to which it gave 1 to 4 eV, HSE06 missed the measured gap by 0.3 eV on average, and was up to about 1 eV too narrow in ionic ones."}, "notes": ["The change that spin–orbit coupling makes to the gap is from HSE06 made self-consistent with it.", "Coordinates of k are in the reciprocal axes of the conventional cell."], "values": {"band_gap_eV": 2.3, "gap_type": "direct", "valence_top_at": "Γ", "conduction_bottom_at": "Γ", "least_direct_gap_eV": 2.3, "band_gap_with_spin_orbit_eV": 2.34, "least_direct_gap_with_spin_orbit_eV": 2.34}, "structure": {"cell": {"a": 5.571, "c": 8.066}, "sites": [["Sr", "4d", 0, 0.5, 0.25], ["Bi", "2a", 0, 0, 0], ["Al", "2b", 0, 0, 0.5], ["O", "4e", 0, 0, 0.259], ["O", "8h", 0.2181, 0.3038, 0]], "relaxed_in": "r²SCAN", "starting_structure": "a calculated one from the Alexandria database"}, "ground_state": {"method": "r²SCAN", "program": "dft", "energy_above_hull_meV_per_atom": 23, "band_gap_eV": 1.39, "band_gap_with_spin_orbit_eV": 1.42, "magnetic_order": "none"}, "notes_on_the_results": {"notes": ["The valence bands are as high at a point near k = (0.2, 0.2, 0), to within 0.01 eV."]}, "run_times": {"this_property": ["HSE06 single point with band energies, 2 runs (10 atoms): 5 s (3×3×3 k-mesh, bands at 1 k-point) and 13 s (5×5×5 k-mesh, bands at 6 k-points) on 16 vCPUs (AMD EPYC).", "HSE06+SOC single point with band energies (10 atoms, 3×3×3 k-mesh, bands at 1 k-point): 26 s on 16 vCPUs (AMD EPYC).", "Together these used 12 vCPU-minutes."]}}